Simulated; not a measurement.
{"formula": "Li2RhGa", "space_group": "F-43m", "property": "vacancy", "of": {"defect": "Ga vacancy", "charge": 0}, "method": {"name": "r²SCAN supercell, relaxed in a fixed cell", "program": "dft", "known_error": "In 25 pure metals the vacancy's energy was 0.3 eV from the measured one on average and up to 1.1 eV off; no alloy or metallic compound was checked, and of magnetic compounds only two oxides, whose O vacancies were 0.3 and 0.9 eV too high."}, "notes": ["It is in a supercell of 64 atoms that repeats every 10.3 Å.", "In the compound the chemical potential of Ga is at most its element's, and wherever it is lower, the vacancy costs less by as much."], "caution": "Some of these results are doubtful; see the notes after them.", "structure": {"cell": {"a": 5.942}, "sites": [["Li", "4a", 0, 0, 0], ["Li", "4c", 0.25, 0.25, 0.25], ["Rh", "4b", 0.5, 0.5, 0.5], ["Ga", "4d", 0.75, 0.75, 0.75]], "relaxed_in": "r²SCAN", "starting_structure": "a measured one from the Crystallography Open Database"}, "values": {"formation_energy_with_its_atom_put_in_its_element_eV": 2.67, "the_same_with_no_atom_moved_eV": 3.19, "element_as": "α-Ga (space group Cmce)", "change_of_net_moment_muB": 0.0}, "ground_state": {"method": "r²SCAN", "program": "dft", "energy_above_hull_meV_per_atom": 0, "magnetic_order": "none"}, "notes_on_the_results": {"notes": ["The energy with no atom moved is rough, since it adds the gain by relaxing as found on the relaxation's coarser k-points.", "Relaxing moves the nearest atoms: 10 Li by between 0.60 Å inwards and 0.07 Å outwards; 4 Rh by 0.25 Å outwards. The distances that shorten by 0.4 Å or more, to under 3.6 Å, are 6 Li–Li from 4.20 to 3.22 Å.", "The final run's finer k-points lowered the vacancy's energy by 0.10 eV, which is included. A learned potential (PET-OMat) gave DFT its first guess, and found no other low minimum by pushing the atoms around this vacancy. From the undistorted crystal, DFT reached the same energy."]}, "run_times": {"this_property": ["The learned potential PET-OMat, relaxations of a supercell with a vacancy (63 atoms, 1 defect position): 71 s on 16 vCPUs (AMD EPYC).", "r²SCAN relaxation in a fixed cell, 3 runs (3×3×3 k-mesh): from 9 s (63 atoms, 4 steps) to 28 s (63 atoms, 8 steps) on 16 vCPUs (AMD EPYC), summing to 55 s.", "r²SCAN single point, 5 runs (63 atoms): from 24 s (3×3×3 k-mesh, spin-polarised) to 39 s (6×6×6 k-mesh) on 16 vCPUs (AMD EPYC), summing to 2.3 min.", "r²SCAN single point, 3 runs: from 5 s (4 atoms, 432 k-points) to 35 s (63 atoms, 3×3×3 k-mesh) on 4 vCPUs (AMD EPYC), summing to 49 s.", "Together these used 74 vCPU-minutes.", "Its runs, timed or not, include those on the perfect crystal, but not any shared ones behind its element's energy."]}}